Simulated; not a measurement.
{"formula": "Mg2PN3", "space_group": "Cmc2_1", "property": "point defect", "of": {"defect": "Cu on Mg's site"}, "method": {"name": "HSE06 supercell at one k-point, with the atoms held where r²SCAN left them after a search in PBEsol, and corrected for its size", "program": "VASP 6.6.1, with our DFT code for the band gap and the permittivities, and pydefect 0.10.1 for the correction", "known_error": "Only two deep acceptors' levels were checked, which were 0.06 and 0.13 eV deeper than measured."}, "notes": ["Charges from +3 to −3 were calculated, in a supercell of 72 atoms whose images lie 9.7 Å apart. There, at one mean-value k-point, away from Γ, VASP relaxed 22 defect structures with PBEsol, and then, with r²SCAN, the best at each charge that the defect held. A relaxation stops, often at its first step in the second functional, once it is predicted to gain under 4 meV more in the first or 8 meV in the second, and that gain is counted. One that runs out of steps may have up to 50 meV left. The size correction (after Kumagai and Oba) uses a static permittivity of 7.4 to 12.8 by axis.", "Where Cu has a partly filled d or f shell, its levels are less sure, since its structures and spins are r²SCAN's, and a hybrid too can misplace such a shell.", "Only the nearest neighbours are listed, so longer bonds may be left out.", "The remaining notes are on the crystal's structure and ground state.", "The gap in r²SCAN is typically 20 to 30% too narrow, by our tests."], "caution": "Some of these results are doubtful; see the notes after them.", "structure": {"cell": {"a": 9.723, "b": 5.653, "c": 4.708}, "sites": [["Mg", "8b", 0.1633, 0.1662, 0], ["P", "4a", 0, 0.338, 0.478], ["N", "4a", 0, 0.3901, 0.1236], ["N", "8b", 0.1405, 0.1968, 0.5498]], "relaxed_in": "r²SCAN", "starting_structure": "a calculated one from the Materials Project"}, "values": {"host_band_gap_eV": 5.06, "stable_charges": [0, -1], "transition_levels": [{"charges": "0/-1", "above_valence_band_eV": 1.66, "below_conduction_band_eV": 3.41}]}, "ground_state": {"method": "r²SCAN", "program": "our DFT code", "energy_above_hull_meV_per_atom": 0, "magnetic_order": "none"}, "notes_on_the_results": {"notes": ["VASP then ran HSE06 on four of the defect's structures and on the perfect cell, with the atoms held. Those are the states that were stable in r²SCAN or might become so, and the hybrid hasn't tested any other charge. The valence-band top is the perfect cell's highest level, moved by r²SCAN's step from its k-point to the true top, and the gap of 5.1 eV is HSE06's by our DFT code.", "As the Fermi level rises through the gap, the defect's charge goes from 0 to −1. (0/−1) lies 1.66 eV above the valence-band top and 3.41 eV below the conduction-band bottom. No positive state was found to be stable in the gap (though the crossing (+1/0) lies only 0.12 eV inside the valence band).", "Counting from the valence-band top, the study from r²SCAN's energies, in the same gap, has (+1/0) at 0.44 eV; (0/−1) at 1.79 eV.", "At a charge of −1, it has 4 N at 2.09 to 2.24 Å, where Mg had 4 N at 2.07 to 2.14 Å. At a charge of 0, with one unpaired electron and 68% of the atoms' spin on one Cu, it has 4 N at 2.04 to 2.14 Å, where Mg had 4 N at 2.07 to 2.14 Å.", "HSE06 often makes so wide a gap too narrow, by a few tenths of an eV or, in the widest, by over 2 eV, so levels may lie further from one edge or both than is given, and one just inside the true gap may be missed."]}, "run_times": {"this_property": ["Our DFT code, r²SCAN single point (12 atoms, 72 k-points): 4 s on 4 vCPUs (AMD EPYC).", "Our DFT code, HSE06 single point with band energies (12 atoms, 48 k-points, bands at 5 k-points): 20 s on 16 vCPUs (AMD EPYC).", "Our DFT code, r²SCAN single point with band energies (12 atoms, 126 k-points, bands at 4 k-points): 8 s on 4 vCPUs (AMD EPYC).", "Our DFT code, r²SCAN DFPT Γ-point phonons, permittivity and Born charges with their ground state (12 atoms, 72 k-points, further k-points of its own for the field's response): 19 s on 16 vCPUs (Intel Xeon).", "pydefect, finite-size charge corrections, 26 runs: 2 to 3 s each on 4 vCPUs, summing to 56 s.", "Its runs, timed or not, include those on the perfect crystal, and the semilocal search for the defect's structures."]}}